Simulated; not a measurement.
{"formula": "Bi2Cu2InO4Te2", "space_group": "I4/mmm", "property": "relaxed structure and formation energy", "method": {"name": "r²SCAN+rVV10", "program": "dft", "known_error": "On layered crystals in our tests, it missed measured formation enthalpies by 0.08 eV per atom and volumes by 1.9% on average. Its competing phases and elements may have used any of our builds. Put on one zero, their energies agreed within 0.13 meV per atom in nine of ten, but about one magnetic run in fifty ended in another state."}, "notes": ["A learned potential took the relaxation's first steps, and DFT finished it. No distortion of lower symmetry was looked for, except any that an order of spins or orbitals brings, so the crystal may be unstable against one.", "The values with spin–orbit coupling rest on a further run, with no atom moved. All the others leave it out. In our tests on four compounds of Pb, formation energies lay 0.12 eV per atom below measured enthalpies on average without the coupling, and 0.03 below with it.", "The hull is built from a list of measured and predicted phases of these elements, in the same method. Most of those were relaxed by a learned potential and then loosely by DFT, which in a few left the potential's cell as it was.", "In our tests the cohesive energies of 22 transition metals missed by 0.4 eV per atom on average, and a compound carries its elements' errors in proportion.", "Without spin–orbit coupling, which lowers free atoms of Tl, Pb, Bi and Po, the cohesive energy is too high.", "The states at the Fermi level are averaged over about 0.1 eV.", "Our list of phases has no other structure of this formula, so none was compared."], "values": {"formation_energy_eV_per_atom": -0.987, "energy_above_hull_meV_per_atom": 11, "cohesive_energy_eV_per_atom": 3.93, "band_gap_eV": 0.0, "states_at_fermi_level_per_eV_per_atom": 0.16, "unenhanced_sommerfeld_coefficient_mJ_per_K2_per_mol_of_atoms": 0.38, "density_g_per_cm3": 8.37, "volume_Å3_per_atom": 17.65, "magnetic_order": "none", "formation_energy_with_spin_orbit_eV_per_atom": -0.912, "band_gap_with_spin_orbit_eV": 0.0, "states_at_fermi_level_with_spin_orbit_per_eV_per_atom": 0.16, "dimensions_of_bonding": 3, "is_polar": false, "nearest_neighbours_Å": {"Bi–O": 2.22, "In–O": 2.33, "Cu–Te": 2.59}, "neighbours": {"Bi": "4 O at 2.22 Å, 4 Te at 3.63 Å and 4 In at 3.64 Å", "Cu": "4 Te at 2.59 Å and 4 Cu at 2.72 Å [CuTe₄ tetrahedron, angles 96 to 117°]", "In": "8 O at 2.33 Å [InO₈ cube]", "O": "2 Bi at 2.22 Å and 2 In at 2.33 Å", "Te": "4 Cu at 2.59 Å and 4 Bi at 3.63 Å"}, "shortest_distances_of_other_pairs_Å": {"Bi–Bi": 3.84, "In–In": 3.84}, "lowest_mixture_of_other_formulas": [{"formula": "Bi2O2Te", "space_group": "I4/mmm", "share_of_atoms": 0.379, "formation_energy_eV_per_atom": -1.018, "structure_is_from": "the Materials Project"}, {"formula": "Cu7Te4", "space_group": "P-3m1", "share_of_atoms": 0.25, "formation_energy_eV_per_atom": -0.071, "structure_is_from": "OQMD"}, {"formula": "In2O3", "space_group": "Ia-3", "share_of_atoms": 0.227, "formation_energy_eV_per_atom": -1.909, "structure_is_from": "the Materials Project"}, {"formula": "Bi2O2(TeO3)", "space_group": "Aem2", "share_of_atoms": 0.121, "formation_energy_eV_per_atom": -1.327, "structure_is_from": "the Materials Project"}, {"formula": "Cu", "share_of_atoms": 0.023}], "energy_above_that_mixture_meV_per_atom": 11}, "structure": {"cell": {"a": 3.842, "c": 26.303}, "sites": [["Bi", "4e", 0, 0, 0.4077], ["Cu", "4d", 0, 0.5, 0.25], ["In", "2a", 0, 0, 0], ["O", "8g", 0, 0.5, 0.0498], ["Te", "4e", 0, 0, 0.184]], "relaxed_in": "r²SCAN+rVV10", "before_relaxation": {"source": "a calculated one from the Alexandria database", "space_group": "I4/mmm", "cell": {"a": 3.898, "c": 26.677}, "sites": [["Bi", "4e", 0, 0, 0.4075], ["Cu", "4d", 0, 0.5, 0.25], ["In", "2a", 0, 0, 0], ["O", "8g", 0, 0.5, 0.05], ["Te", "4e", 0, 0, 0.1841]]}}, "notes_on_the_results": {"notes": ["Through its 4 O and 4 Te, Bi shares faces with 4 Bi, edges with 4 Cu and 4 In, and corners with 4 Bi and 8 Cu. Through its 4 Te, Cu shares edges with 4 Bi and 4 Cu, and corners with 8 Bi and 4 Cu (Cu–Te–Cu 96°). Through its 8 O, In shares edges with 8 Bi and 4 In.", "The strongest bonds, judged by their lengths, form layers, but the longer bonds between those, of which the shortest is Bi–Te at 3.63 Å, add up to enough for the network to count as three-dimensional. They wouldn't if all were about 0.1 Å longer, so calling it three-dimensional says little about how firmly the layers hold.", "The formation energy is relative to rhombohedral Bi, fcc Cu, fcc In, O₂ molecules and trigonal Te.", "No lower state came from starting with parallel spins.", "Its Fermi level lies about 0.6 eV below a gap of about 0.3 eV, with 1 hole between them for every 11 atoms."]}, "run_times": {"relaxation_and_ground_state": ["The learned potential PET-MAD, first guess at the structure, which DFT may not use (11 atoms): 8 s on 4 vCPUs (AMD EPYC).", "r²SCAN+rVV10 single point, 4 runs (11 atoms): from 12 s (243 k-points, light settings) to 18 s (243 k-points, spin-polarised, light settings) on 4 vCPUs (AMD EPYC), summing to 61 s.", "r²SCAN+rVV10 relaxation, 2 runs (11 atoms): 12 s (200 k-points, 7 steps) and 15 s (484 k-points, 4 steps) on 16 vCPUs (AMD EPYC).", "r²SCAN+rVV10 single point with band energies (11 atoms, 256 k-points, bands at 119 k-points): 12 s on 16 vCPUs (AMD EPYC).", "r²SCAN+rVV10 single point with density of states (11 atoms, 144 k-points, 1,152-point k-mesh for the density of states): 10 s on 16 vCPUs (AMD EPYC).", "r²SCAN+rVV10+SOC single point with density of states (11 atoms, 144 k-points, 1,152-point k-mesh for the density of states): 26 s on 16 vCPUs (AMD EPYC).", "Together these used 25 vCPU-minutes."]}}